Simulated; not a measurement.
{"formula": "Ba2NF", "space_group": "Fd-3m", "property": "effective masses", "method": {"name": "r²SCAN without spin–orbit coupling or phonons, as the bare bands' conductivity masses, averaged over each edge's carriers at 300 K", "program": "The DFT code and BoltzTraP2 26.3.1"}, "notes": ["The distance to the next band is the least at one k-point, among the states within 0.1 eV of the edge."], "caution": "Some of these results are doubtful; see the notes after them.", "values": {"electron_mass_mₑ": 0.62, "electron_density_of_states_mass_mₑ": 0.61, "effective_density_of_conduction_states_at_300_K_per_cm3": 1.2e+19, "conduction_bottom_at": "Γ", "distance_to_the_next_conduction_band_eV": 0.11, "hole_mass_mₑ": 3.8, "hole_density_of_states_mass_mₑ": 6.6, "effective_density_of_valence_states_at_300_K_per_cm3": 4.2e+20, "valence_top_at": "Γ", "distance_to_the_next_valence_band_eV": 0.0}, "structure": {"origin_choice": 2, "cell": {"a": 11.356}, "sites": [["Ba", "32e", 0.2427, 0.2427, 0.2427], ["N", "16c", 0, 0, 0], ["F", "16d", 0.5, 0.5, 0.5]], "relaxed_in": "r²SCAN", "starting_structure": "a calculated one from the Open Quantum Materials Database"}, "ground_state": {"method": "r²SCAN", "program": "dft", "energy_above_hull_meV_per_atom": 0, "magnetic_order": "none"}, "notes_on_the_results": {"notes": ["Two bands meet at the valence top, to within 5 meV.", "The gap of these bands, 1.02 eV, is well under HSE06's with spin–orbit coupling, 1.73, so their edges may be other states than the real ones, or have other shapes.", "The remaining notes are on the crystal's structure and ground state.", "At its size, the gap in r²SCAN is typically 20 to 40% too narrow, by our tests, and can be under half the real one."], "on_the_method": {"known_error": "We have no test on bands as narrow as its holes', whose masses depend strongly on the functional, and whose real carriers often hop as small polarons."}}, "run_times": {"this_property": ["r²SCAN single point with band energies (16 atoms, 3×3×3 k-mesh, bands at 10 k-points): 9 s on 4 vCPUs (AMD EPYC).", "r²SCAN single point with band energies, 4 runs (16 atoms, 3×3×3 k-mesh): from 10 s (bands at 55 k-points) to 22 s (bands at 320 k-points) on 16 vCPUs (AMD EPYC), summing to 62 s.", "BoltzTraP2, band interpolation and Boltzmann transport (16 atoms, 13 bands, 116 irreducible k-points): 6 s on 4 vCPUs (Intel Xeon).", "Together these used 18 vCPU-minutes."]}}